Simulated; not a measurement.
{"formula": "Sr4Ca3Pd2", "space_group": "C2/m", "property": "plasma frequency and Fermi velocity", "method": {"name": "r²SCAN", "program": "The DFT code and BoltzTraP2 26.3.1", "known_error": "In our tests on 28 metals, its plasma frequencies missed the measured ones by 13% in the median and were mostly too high, most of all in the magnets Fe and FeSn, at 1.7 and 2.6 times the measured."}, "notes": ["BoltzTraP2 interpolated the bands from 3737 irreducible k-points. The sums over the Fermi surface are at 300 K, without spin–orbit coupling. The plasma frequency is Drude's, unscreened. All electrons are taken to have one mean free path λ, which isn't calculated. Correlations that make electrons heavier are left out.", "These are the figures of the magnetic order that is given, and can change much with that order."], "caution": "The crystal's structure or ground state is in some doubt; see the notes after the results.", "values": {"plasma_frequency_eV": 1.76, "rms_fermi_velocity_1e5_m_per_s": 2.97, "resistivity_times_mean_free_path_1e-16_ohm_m2": 50.6, "lowest_plasma_frequency_eV": 1.4, "highest_plasma_frequency_eV": 1.98, "resistivity_times_mean_free_path_along_best_axis_1e-16_ohm_m2": 39.7, "resistivity_times_mean_free_path_along_worst_axis_1e-16_ohm_m2": 77.4}, "structure": {"cell": {"a": 18.358, "b": 4.174, "c": 9.934, "beta": 114.82}, "sites": [["Sr", "4i", 0.2275, 0, 0.1414], ["Sr", "4i", 0.3712, 0, 0.6142], ["Ca", "2a", 0, 0, 0], ["Ca", "4i", 0.074, 0, 0.7097], ["Pd", "4i", 0.3926, 0, 0.0664]], "relaxed_in": "r²SCAN", "starting_structure": "a calculated one from the Alexandria database"}, "ground_state": {"method": "r²SCAN", "program": "dft", "energy_above_hull_meV_per_atom": 41, "magnetic_order": "antiferromagnetic"}, "notes_on_the_results": {"notes": ["The plasma frequency is 1.98 eV at 21° from [10−1], 1.85 along b and 1.40 at 15° from [101], with a root mean square of 1.76. On their own k-mesh, these sums have 0.52 states per eV and atom at the Fermi level.", "The resistivity times λ is 39.7 × 10⁻¹⁶ Ω m² at 19° from c, 47.1 along b and 77.4 at 19° from the normal to the bc plane, with a harmonic mean of 50.6.", "The remaining notes are on the crystal's structure and ground state.", "Only some starts reach its moments, and DFT often gives such a metal moments that the real one lacks, so this one's may not be real."]}, "run_times": {"this_property": ["r²SCAN single point with band energies, 14 runs (9 atoms, 288 k-points, spin-polarised): from 2.0 min (bands at 64 k-points) to 2.9 min (bands at 748 k-points) on 16 vCPUs (AMD EPYC), summing to 36 min.", "BoltzTraP2, band interpolation and Boltzmann transport, 4 runs (9 atoms, 14 bands): from 4 s (64 irreducible k-points) to 8 s (1,224 irreducible k-points) on 4 vCPUs (AMD EPYC), summing to 20 s.", "BoltzTraP2, band interpolation and Boltzmann transport (9 atoms, 14 bands, 3,737 irreducible k-points): 36 s on 32 vCPUs (AMD EPYC).", "Together these used 9.8 vCPU-hours."]}}